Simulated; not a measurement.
{"material": "Hf0.75Zr0.25O2 with Y on 12.5% of the cation sites and compensating vacancies on 3.12% of the O sites, stress-free", "series": ["Fluorite oxides with 4 Y on cation sites and 2 anion vacancies, in a cell of 32 formula units, stress-free: the host changes", "Hf0.75Zr0.25O2 with 4 X on cation sites and 2 anion vacancies, in a cell of 32 formula units, stress-free: the element X changes", "Hf0.75Zr0.25O2 with 2n Y on cation sites and n anion vacancies, in a cell of 32 formula units, stress-free: the number n changes"], "method": "Plane-wave PAW DFT in our DFT code, with static nuclei, in a neutral periodic cell of 32 formula units, Hf21Zr7Y4O62. Structures were searched with the learned potential PET-MAD, which also proposed the steps, and relaxed on r²SCAN+rVV10's forces at the k-point (¼, ¼, ¼). Values in r²SCAN, PBEsol and LDA are each relaxed again in that functional, on its own lattice, and HSE06's are single points on the r²SCAN+rVV10 structures. Energies, gaps and charges are taken on four k-points that include Γ, after a search for lower electronic states, which also tries spin in the main method, and in the others if the gap is narrow. A gap is between the last filled and the first empty level there, a defect's included. The smooth cutoff is centred at 570 eV, or 510 eV in HSE06. The cell's edges are free and its angles held, but for the monoclinic phase's own. The polar phase's long axis is a, its polar and spacer layers alternate along b, and its polar axis is c. Space groups are those of the pure oxides. Each phase was tested for a plateau by relaxing its atoms further, towards 0.001 eV/Å, and then its cell if they moved, and any fall of over 0.5 meV per formula unit was kept. The cations are in one fixed quasi-random arrangement. Coordinations are Hoppe's effective ones, with their weighted bond lengths. PET-MAD tried each compensating vacancy or guest anion on each site in turn, separately in each stress-free phase. With several such vacancies that reaches only a few of their arrangements, so a phase's lowest one may lie several to tens of meV per formula unit under the one that is given. The search for the tetragonal phase leans against forms in which Hf and Zr lose their eighth bond, and of two searches for a sevenfold phase, one that keeps it whole is preferred to one that half collapses. Two cells' levels are lined up by the mean electrostatic potential at their O atoms. There is no vibrational, surface or interface energy.", "known_errors": ["The checks against measurements give mean differences, for r²SCAN+rVV10 unless another method is named. Our marks were set beforehand. A value's is in brackets, and changes between compositions or stresses have to be within 50% of their size, with 80% going the right way.", "The polar phase's lattice constants, against measured ones of HfO2 with Ce, Y or Zr and of ZrO2: 0.6% off on 16 values (mark 1%). This met our marks.", "The HSE06 gap, against a film of Hf0.5Zr0.5O2: 6% too high on 1 value (mark 10%). This met our marks.", "The tetragonal phase's energy over the monoclinic's at 0 K, against the heats of that change in hot HfO2 and ZrO2: 28% too high on 2 values (mark 30%); the change is 98% off. This missed our marks.", "Whether the dopants with which one lab found a high remanent polarisation (Y, La, Sr, Ba, Nd, Sm and Er) favour polar over monoclinic HfO2, at 6.25%, more than those with a low one (Al, Ga, In, Mg, Co and Ni): 42 of 42 pairs go the right way. This met our marks. The order within either group wasn't tested.", "Which way HfO2's phases move with more Y, Sr, Ba, Mg or Ce, against experiment: 5 of 6 go the right way. This met our marks. The wrong one is Mg's.", "Other dopants weren't checked, nor the effects of vacancies or strain.", "VASP's r²SCAN+rVV10 differs by 6% on 23 energies (of 36 meV per formula unit on average).", "In undoped crystals, on 33 energies (of 47 meV per formula unit on average), the differences from the RPA are 6% for r²SCAN+rVV10, 33% for r²SCAN, 13% for PBEsol, 35% for LDA and 50% for HSE06.", "A doped cell's stress-free phases are searched twice, the second time harder. So a lower form may remain.", "Another quasi-random arrangement of the dopants changed 84 energies between phases by 24% on average, and 28 meV per formula unit at most."], "energy_over_the_polar_phase_meV_per_formula_unit": {"monoclinic (P2₁/c)": {"r²SCAN+rVV10": -16.3, "r²SCAN": -31.6, "PBEsol": -30.8, "LDA": -17.2, "HSE06": -41.6, "methods_agree_on_the_sign": "yes"}, "antipolar orthorhombic (Pbca)": {"r²SCAN+rVV10": -3.2, "r²SCAN": -1.4, "PBEsol": -1.3, "LDA": -1.2, "HSE06": 0.2, "methods_agree_on_the_sign": "too close to tell"}, "tetragonal (P4₂/nmc)": {"r²SCAN+rVV10": -5.6, "r²SCAN": -0.9, "PBEsol": -6.1, "LDA": -22.7, "HSE06": -2.7, "methods_agree_on_the_sign": "too close to tell"}}, "lowest_of_these": {"r²SCAN+rVV10": "monoclinic", "r²SCAN": "monoclinic", "PBEsol": "monoclinic", "LDA": "tetragonal", "HSE06": "monoclinic"}, "r²SCAN+rVV10_over_the_polar_phase_in_two_other_quasi_random_arrangements_searched_once_meV_per_formula_unit": [{"monoclinic": -16.7, "antipolar": -23.9, "tetragonal": -30.0}, {"monoclinic": -20.3, "antipolar": -4.5, "tetragonal": -14.3}], "changes": {"from": "Hf0.75Zr0.25O2, stress-free", "the monoclinic (P2₁/c) phase's energy over the polar phase's, in meV per formula unit": {"r²SCAN+rVV10": 25.2, "r²SCAN": 27.1, "PBEsol": 27.8, "LDA": 29.6, "HSE06": 25.9, "methods_agree_on_the_sign": "yes"}, "the antipolar orthorhombic (Pbca) phase's energy over the polar phase's, in meV per formula unit": {"r²SCAN+rVV10": 15.1, "r²SCAN": 13.1, "PBEsol": 14.1, "LDA": 16.1, "HSE06": 12.2, "methods_agree_on_the_sign": "yes"}, "the tetragonal (P4₂/nmc) phase's energy over the polar phase's, in meV per formula unit": {"r²SCAN+rVV10": -73.1, "r²SCAN": -70.3, "PBEsol": -68.9, "LDA": -76.4, "HSE06": -68.3, "methods_agree_on_the_sign": "yes"}, "the polar phase's gap, in eV": {"r²SCAN+rVV10": -0.42, "r²SCAN": -0.37, "PBEsol": -0.31, "LDA": -0.33, "HSE06": -0.43, "methods_agree_on_the_sign": "yes"}, "the polar phase's last filled and first empty levels, in eV": {"HSE06": [0.01, -0.43]}}, "phases": {"polar orthorhombic (Pca2₁)": {"search": "PET-MAD relaxed 171 starts, of which 168 kept this phase, and r²SCAN+rVV10 refined 18.", "r²SCAN+rVV10": {"a_b_c_A": [5.251, 5.067, 5.116], "volume_per_cation_site_A3": 34.03, "by_element": {"Y": {"coordination": 6.8, "bond_A": 2.286, "bader_charge_e": 2.25}, "Hf": {"coordination": 6.5, "bond_A": 2.124, "bader_charge_e": 2.72}, "Zr": {"coordination": 6.5, "bond_A": 2.142, "bader_charge_e": 2.68}, "O": {"coordination": 3.4, "bond_A": 2.141, "bader_charge_e": -1.37}}, "mean_anion_shifts_from_fluorite_A": {"tetragonal_along_a": 0.308, "polar_along_c": 0.239, "antipolar_along_c": 0.235}, "rms_shift_from_the_pure_phase_A": 0.18}, "r²SCAN": {"a_b_c_A": [5.268, 5.079, 5.13]}, "PBEsol": {"a_b_c_A": [5.244, 5.063, 5.111]}, "LDA": {"a_b_c_A": [5.193, 5.025, 5.069]}, "gap_eV": {"r²SCAN+rVV10": 4.26, "r²SCAN": 4.3, "PBEsol": 3.81, "LDA": 3.81, "HSE06": 5.39}, "lowest_sites_found": [{"what": "anion vacancy", "bonded_sites": ["Hf", "Hf", "Y"], "nearest_dopant_A": 2.0, "nearest_vacancy_A": 5.8}, {"what": "anion vacancy", "bonded_sites": ["Hf", "Hf", "Zr"], "nearest_dopant_A": 3.5, "nearest_vacancy_A": 5.8}]}, "monoclinic (P2₁/c)": {"search": "PET-MAD relaxed 171 starts, of which 169 kept this phase, and r²SCAN+rVV10 refined 18.", "r²SCAN+rVV10": {"a_b_c_A": [5.305, 5.151, 5.206], "angles_deg": [90.0, 90.0, 98.9], "volume_per_cation_site_A3": 35.13, "by_element": {"Y": {"coordination": 6.6, "bond_A": 2.274, "bader_charge_e": 2.24}, "Hf": {"coordination": 6.6, "bond_A": 2.123, "bader_charge_e": 2.72}, "Zr": {"coordination": 6.4, "bond_A": 2.128, "bader_charge_e": 2.67}, "O": {"coordination": 3.4, "bond_A": 2.137, "bader_charge_e": -1.37}}}, "r²SCAN": {"a_b_c_A": [5.33, 5.171, 5.211], "angles_deg": [90.0, 90.0, 99.1]}, "PBEsol": {"a_b_c_A": [5.306, 5.153, 5.2], "angles_deg": [90.0, 90.0, 99.3]}, "LDA": {"a_b_c_A": [5.255, 5.108, 5.161], "angles_deg": [90.0, 90.0, 99.3]}, "gap_eV": {"r²SCAN+rVV10": 4.03, "r²SCAN": 4.07, "PBEsol": 3.58, "LDA": 3.54, "HSE06": 5.14}, "last_filled_and_first_empty_levels'_shifts_from_the_polar_phase_eV": {"HSE06": [-0.02, -0.27]}, "lowest_sites_found": [{"what": "anion vacancy", "bonded_sites": ["Hf", "Y", "Zr"], "nearest_dopant_A": 2.1, "nearest_vacancy_A": 5.5}, {"what": "anion vacancy", "bonded_sites": ["Hf", "Hf", "Zr"], "nearest_dopant_A": 3.6, "nearest_vacancy_A": 5.5}]}, "antipolar orthorhombic (Pbca)": {"search": "PET-MAD relaxed 171 starts, of which 171 kept this phase, and r²SCAN+rVV10 refined 18.", "r²SCAN+rVV10": {"a_b_c_A": [5.251, 5.051, 5.116], "volume_per_cation_site_A3": 33.92, "by_element": {"Y": {"coordination": 6.7, "bond_A": 2.282, "bader_charge_e": 2.25}, "Hf": {"coordination": 6.6, "bond_A": 2.125, "bader_charge_e": 2.72}, "Zr": {"coordination": 6.6, "bond_A": 2.145, "bader_charge_e": 2.68}, "O": {"coordination": 3.4, "bond_A": 2.141, "bader_charge_e": -1.37}}}, "r²SCAN": {"a_b_c_A": [5.262, 5.065, 5.13]}, "PBEsol": {"a_b_c_A": [5.244, 5.047, 5.11]}, "LDA": {"a_b_c_A": [5.198, 5.008, 5.067]}, "gap_eV": {"r²SCAN+rVV10": 4.28, "r²SCAN": 4.33, "PBEsol": 3.83, "LDA": 3.8, "HSE06": 5.4}, "last_filled_and_first_empty_levels'_shifts_from_the_polar_phase_eV": {"HSE06": [-0.07, -0.06]}, "lowest_sites_found": [{"what": "anion vacancy", "bonded_sites": ["Hf", "Hf", "Y"], "nearest_dopant_A": 2.0, "nearest_vacancy_A": 5.2}, {"what": "anion vacancy", "bonded_sites": ["Hf", "Hf", "Zr"], "nearest_dopant_A": 3.5, "nearest_vacancy_A": 5.2}]}, "tetragonal (P4₂/nmc)": {"search": "PET-MAD relaxed 179 starts, of which 178 kept this phase, and r²SCAN+rVV10 refined 18.", "r²SCAN+rVV10": {"a_b_c_A": [5.1, 5.101, 5.132], "volume_per_cation_site_A3": 33.38, "by_element": {"Y": {"coordination": 7.7, "bond_A": 2.32, "bader_charge_e": 2.26}, "Hf": {"coordination": 6.7, "bond_A": 2.143, "bader_charge_e": 2.73}, "Zr": {"coordination": 7.1, "bond_A": 2.16, "bader_charge_e": 2.7}, "O": {"coordination": 3.5, "bond_A": 2.165, "bader_charge_e": -1.38}}, "rms_shift_from_the_pure_phase_A": 0.21, "share_of_Hf_and_Zr_with_eight_bonds_of_those_that_vacancies_allow": 0.9}, "r²SCAN": {"a_b_c_A": [5.12, 5.119, 5.156]}, "PBEsol": {"a_b_c_A": [5.093, 5.095, 5.122]}, "LDA": {"a_b_c_A": [5.051, 5.052, 5.069]}, "gap_eV": {"r²SCAN+rVV10": 4.7, "r²SCAN": 4.51, "PBEsol": 4.15, "LDA": 4.12, "HSE06": 5.87}, "last_filled_and_first_empty_levels'_shifts_from_the_polar_phase_eV": {"HSE06": [-0.05, 0.43]}, "lowest_sites_found": [{"what": "anion vacancy", "bonded_sites": ["Hf", "Hf", "Zr", "Zr"], "nearest_dopant_A": 4.0, "nearest_vacancy_A": 5.7}, {"what": "anion vacancy", "bonded_sites": ["Hf", "Hf", "Hf", "Zr"], "nearest_dopant_A": 4.0, "nearest_vacancy_A": 5.7}]}, "non-polar orthorhombic (Pbcn)": {"search": "PET-MAD relaxed 387 starts, of which 131 kept this phase, and r²SCAN+rVV10 refined 12.", "not_found": "In r²SCAN+rVV10 it relaxed to a structure nearer to the cubic phase. It ended 0.39 Å rms from the pure cubic phase, with 10 atoms over 0.7 Å from its sites, and 22% of the way to the antipolar phase. That end lies at +2.1 meV per formula unit from the polar phase."}}, "r²SCAN+rVV10_structure_of_the_polar_phase": {"cell_A": [[10.502, 0.0, 0.0], [0.0, 10.134, 0.0], [0.0, 0.0, 10.233]], "fractional_positions": {"Y": "0.0145 0.0042 0.9990; 0.2378 0.5182 0.2701; 0.5018 0.5120 0.5011; 0.4862 0.7447 0.7522", "Hf": "0.0166 0.0100 0.4934; 0.9817 0.2422 0.7503; 0.0081 0.5057 0.5061; 0.9828 0.7418 0.2491; 0.2363 0.0088 0.7386; 0.2605 0.2289 0.9809; 0.2648 0.2441 0.4987; 0.2322 0.5081 0.7512; 0.2405 0.7467 0.5162; 0.5194 0.0075 0.0014; 0.5035 0.2351 0.2560; 0.4884 0.2478 0.7570; 0.5173 0.5059 0.9929; 0.4915 0.7371 0.2323; 0.7388 0.0043 0.2505; 0.7389 0.0089 0.7522; 0.7670 0.2418 0.0003; 0.7705 0.2443 0.4976; 0.7329 0.5096 0.7472; 0.7684 0.7355 0.9946; 0.7618 0.7399 0.4968", "Zr": "0.9850 0.2433 0.2451; 0.0192 0.5059 0.0026; 0.9801 0.7396 0.7501; 0.2359 0.0103 0.2488; 0.2645 0.7400 0.0004; 0.5219 0.0203 0.5181; 0.7313 0.5075 0.2495", "O": "0.1428 0.1486 0.1212; 0.1193 0.1506 0.3723; 0.1348 0.1419 0.6178; 0.1246 0.1453 0.8611; 0.0805 0.4025 0.1774; 0.1745 0.4136 0.4539; 0.0636 0.4090 0.6878; 0.1869 0.4044 0.9325; 0.1296 0.6531 0.1277; 0.1036 0.6465 0.3852; 0.1223 0.6397 0.6319; 0.1157 0.6375 0.8771; 0.0717 0.9085 0.1879; 0.1840 0.9134 0.4213; 0.0801 0.8970 0.6590; 0.1884 0.8955 0.9014; 0.3871 0.1391 0.1254; 0.3768 0.0972 0.3798; 0.3879 0.1271 0.6267; 0.3688 0.0959 0.8721; 0.3931 0.3574 0.3702; 0.3224 0.3492 0.6699; 0.4271 0.3380 0.9296; 0.3891 0.6006 0.1270; 0.3671 0.6743 0.3817; 0.3588 0.6144 0.6285; 0.3644 0.6005 0.8809; 0.3251 0.8504 0.1764; 0.3415 0.8753 0.6308; 0.4345 0.8400 0.9450; 0.6415 0.1386 0.1276; 0.6231 0.1414 0.3800; 0.6377 0.1517 0.6261; 0.6158 0.1434 0.8777; 0.5613 0.4011 0.1660; 0.6706 0.3944 0.4142; 0.5680 0.4106 0.6871; 0.6818 0.4032 0.9244; 0.6333 0.6399 0.1194; 0.6151 0.6478 0.3647; 0.6366 0.6434 0.6200; 0.6249 0.6380 0.8764; 0.5673 0.9134 0.1804; 0.6601 0.8993 0.4256; 0.5758 0.9244 0.6815; 0.6823 0.9080 0.9287; 0.8812 0.1098 0.1306; 0.8665 0.1042 0.3771; 0.8881 0.1046 0.6245; 0.8624 0.1133 0.8721; 0.8197 0.3460 0.1736; 0.9293 0.3427 0.4235; 0.8196 0.3438 0.6712; 0.9362 0.3364 0.9308; 0.8836 0.6066 0.1246; 0.8605 0.6044 0.3759; 0.8784 0.6074 0.6250; 0.8678 0.5969 0.8738; 0.8178 0.8411 0.1725; 0.9237 0.8463 0.4230; 0.8187 0.8444 0.6727; 0.9254 0.8315 0.9186"}}, "notes_on_the_results": {"doubts": ["Of the Hf and Zr that could have eight bonds in the tetragonal cell, fewer keep them in r²SCAN (38%) than in r²SCAN+rVV10 (90%). So that cell has distorted there, and part of the difference between the functionals is one of structure."]}, "run_times": ["one phase's search with PET-MAD, and its r²SCAN+rVV10 relaxations in our DFT code, 20 runs (94 atoms): 827 to 8,442 s each on 8 vCPUs (AMD EPYC, AMD EPYC 9755, Intel Xeon).", "tighter r²SCAN+rVV10 relaxations of the phases in our DFT code, 12 runs (94 atoms): 62 to 108 s each on 8 vCPUs (AMD EPYC 9755).", "r²SCAN+rVV10 single points in our DFT code, with a search for lower electronic states and Bader charges (94 atoms): 2,134 s on 8 vCPUs (AMD EPYC 9755).", "the phases, bands and saddle relaxed again in r²SCAN, in our DFT code, with steps from PET-MAD (94 atoms): 2,153 s on 8 vCPUs (AMD EPYC 9755).", "tighter r²SCAN relaxations of the phases in our DFT code (94 atoms): 367 s on 8 vCPUs (AMD EPYC 9755).", "r²SCAN single points in our DFT code, with a search for lower electronic states (94 atoms): 1,174 s on 8 vCPUs (AMD EPYC 9755).", "the phases, bands and saddle relaxed again in PBEsol, in our DFT code, with steps from PET-MAD (94 atoms): 1,353 s on 8 vCPUs (AMD EPYC 9755).", "tighter PBEsol relaxations of the phases in our DFT code (94 atoms): 186 s on 8 vCPUs (AMD EPYC 9755).", "PBEsol single points in our DFT code, with a search for lower electronic states (94 atoms): 189 s on 8 vCPUs (AMD EPYC 9755).", "the phases, bands and saddle relaxed again in LDA, in our DFT code, with steps from PET-MAD (94 atoms): 2,985 s on 8 vCPUs (AMD EPYC 9755).", "tighter LDA relaxations of the phases in our DFT code (94 atoms): 184 s on 8 vCPUs (AMD EPYC 9755).", "LDA single points in our DFT code, with a search for lower electronic states (94 atoms): 144 s on 8 vCPUs (AMD EPYC 9755).", "HSE06 single points in our DFT code, with a search for lower electronic states, 3 runs (94 atoms): 14 to 70 s each on one H100.", "r²SCAN+rVV10 single points in our DFT code, with a search for lower electronic states, 2 runs (94 atoms): 303 to 321 s each on 8 vCPUs (AMD EPYC 9755)."]}